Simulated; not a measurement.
{"formula": "Ti10VBi5", "space_group": "I422", "property": "magnetic moments under pressure", "method": {"name": "r²SCAN, from cells of slightly less and more volume with the shape and atoms relaxed, at 0 K", "program": "dft", "known_error": "In our tests of r²SCAN on three strongly magnetic metals, the net moment's fall with pressure was within 12% of the measured one in two of them, but three times too small in YFe₂, and in 29 crystals whose d ln m/d ln V was 1 or more, another meta-GGA found no magnetic order in half, and typically differed by a factor of two in the rest."}, "notes": ["The values leave out spin–orbit coupling.", "The remaining notes are on the crystal's structure and ground state.", "r²SCAN can give a metal moments that are too large, or that the real one lacks, and can choose the wrong order."], "values": {"log_moment_slope_with_log_volume": 5.8, "hydrostatic_bulk_modulus_GPa": 94.2}, "structure": {"cell": {"a": 10.73, "c": 5.403}, "sites": [["Ti", "4c", 0, 0.5, 0], ["Ti", "16k", 0.074, 0.2189, 0.226], ["V", "2a", 0, 0, 0], ["Bi", "2b", 0, 0, 0.5], ["Bi", "8j", 0.1644, 0.6644, 0.25]], "relaxed_in": "r²SCAN", "starting_structure": "a calculated one, made by putting other elements into a structure from the Materials Project or the Crystallography Open Database and relaxing it with the learned potential PET-OMat"}, "ground_state": {"method": "r²SCAN", "program": "dft", "energy_above_hull_meV_per_atom": 49, "magnetic_order": "antiferromagnetic"}, "notes_on_the_results": {"notes": ["With 2% less and more volume (steps of 0.02 in ln V), and the shape and atoms relaxed, in the same magnetic order, the pressure changes by +2.00 and −1.77 GPa, which is a bulk modulus of 94.2 GPa. Each 1% of volume changes a by 0.29% and c by 0.43%.", "The integral of the spin density's size, which is 0.42 μB per atom, changes by −11.53% when squeezed and by +11.67% when stretched, so d ln m/d ln V is 5.80."]}, "run_times": {"this_property": ["r²SCAN relaxation in a fixed cell, 7 runs (32 atoms, 144 k-points, spin-polarised): from 2.2 min (1 step) to 17 min (4 steps) on 16 vCPUs, summing to 68 min."]}}